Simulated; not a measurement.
{"material": "amorphous Sc₂O₃", "defect": "interstitial O", "method": "These results are calculated by density functional theory, in the hybrid HSE06 unless a key names another functional. The film is modelled by 6 periodic cells, with no surface, which were chosen from 11 for a low energy and a wide gap. First the learned potential PET-MAD-S 1.6 quenched them from the melt at about 300 K/ps, with springs to keep hot anions from pairing. r²SCAN then aged each by keeping whichever of over 100 local disturbances lowered it, and r²SCAN+rVV10 relaxed it to zero stress. Plain r²SCAN then relaxed its atoms once more. Each site is a random hollow of a cell. The film only relaxes about the defect, and isn't melted or annealed with it. The search can move the defect by a bond or more, and to another place at each charge. Our plane-wave PAW DFT code relaxed each charge at fixed volume and spin, first in r²SCAN (500 eV) from distorted starts and from the neighbouring charges' structures, and then in HSE06 (450 eV) from the best of those, at Γ. Spin–orbit coupling and zero-point motion are left out. Charged cells have Kumagai and Oba's correction, and vertical levels that of Gake et al., both in our own code, with the film's dielectric constants from perturbation theory in r²SCAN, at Γ in one to three of its cells.", "known_error": "In our tests, mostly on vacancies, H and main-group guests in oxides and nitrides, a site's thermodynamic level in HSE06 moved by 0.05 eV in VASP at the same structures (root mean square), by 0.2 in a cell four times as large, and by 0.2 with 60% more starts, which moved a mean of six sites by 0.1. Most hardly moved, and a few by 1 eV or more. Those starts moved HSE06's vertical levels by 0.4 eV, and formation energies in both HSE06 and r²SCAN by 0.2, apart from two sites in Si₃N₄. Where we compared them, HSE06's gaps of such cells lay from about 1.5 eV under measured ones (SiO₂ and AlN) to about 1 over (Nb₂O₅), so whether a level near an edge is in a real film's gap isn't settled.", "check_against_measurements": "In HSE06, eleven vertical levels in amorphous oxides were 0.9 eV from measured absorption, photoemission and detrapping energies (root mean square), which misses our bar of 0.6, though an absorption also has the attraction that these leave out. The error in a change was 1.2 eV, against 2.1 for predicting none. HSE06's thermodynamic levels in two silicate glasses failed against redox potentials in melts: under 80% of pairs were in order, and changes were worse than predicting none. A melt compensates each charge and these cells don't, and the errors follow the defect's charge, by about 1 eV for each unit.", "definitions": "A level is the Fermi level at which two relaxed charges are equal in energy, whatever barrier lies between them. A vertical level keeps the atoms of its first charge, and has no attraction between electron and hole. Each method's edges are its own highest filled and lowest empty levels of the same cell with nothing added. They can be tail states, and they and the film's own traps can lie on the miscoordinated atoms that a fast quench leaves. U is the level at which a charge gains an electron less that at which it loses one. It is given only at sites where every carrier is on or beside the defect, so its mean needn't be the difference of the mean levels. A carrier counts as spread if under about half of it lies in a sphere of 15 atoms' volume. So small a cell can't hold a shallow, hydrogen-like state. A state with no unpaired electron is spin-restricted. Each method has its own state of each charge, which is the lowest that it found, except that one with a spread carrier has to be 0.7 eV lower to count, and one with a carrier trapped elsewhere 0.5 eV. Charges that weren't tried can be lower, as the film itself can trap further carriers. A bond is any contact within 0.45 Å of the covalent radii's sum that no third atom bridges at over 80°. Formation energies have the Fermi level at the method's own valence edge, and exchange atoms with O₂ molecules. They leave out what the glass itself gained, where undoing the defect shows a gain. An atom's spin or share is that in its Voronoi cell.", "charges_tried": ["+1", "0", "−1", "−2"], "site": "2 of 6", "place_angstrom": [2.85, 8.41, 2.12], "the_host_cells_atoms_by_number_of_bonds_in_r2scan": {"O": {"3": 11, "4": 45, "5": 7}, "Sc": {"5": 8, "6": 30, "7": 4}}, "structure_before_relaxing_made_from_the_r2scan_host": {"lattice_angstrom": [[10.679, -0.24, -0.028], [-0.235, 10.701, 0.098], [-0.025, 0.101, 10.913]], "positions_angstrom": {"O1": [5.92, 8.95, 7.25], "O2": [6.5, 0.96, 1.56], "O3": [4.73, 3.15, 10.09], "O4": [3.81, 9.25, 5.46], "O5": [9.81, 4.94, 9.51], "O6": [1.84, 2.61, 9.66], "O7": [7.62, 6.35, 4.8], "O8": [2.94, 4.02, 7.15], "O9": [4.9, 6.62, 2.49], "O10": [10.43, 7.69, 9.77], "O11": [0.27, 3.4, 7.5], "O12": [9.78, 7.19, 1.46], "O13": [8.66, 9.43, 6.65], "O14": [5.4, 3.87, 2.18], "O15": [4.37, 1.11, 4.86], "O16": [0.79, 4.89, 5.34], "O17": [3.0, 8.47, 8.51], "O18": [10.64, 4.6, 1.45], "O19": [6.37, 9.04, 4.39], "O20": [2.04, 5.55, 9.33], "O21": [6.69, 1.15, 6.98], "O22": [1.56, 1.5, 5.84], "O23": [7.28, 8.79, 1.49], "O24": [6.85, 0.42, 9.81], "O25": [7.48, 5.99, 2.14], "O26": [5.34, 8.42, 10.46], "O27": [2.29, 5.14, 2.94], "O28": [6.1, 3.7, 5.0], "O29": [8.24, 4.05, 6.85], "O30": [1.29, 0.36, 8.32], "O31": [7.5, 6.68, 7.44], "O32": [1.8, 9.59, 10.68], "O33": [0.9, 9.57, 5.97], "O34": [9.41, 0.89, 8.47], "O35": [2.54, 3.85, 0.85], "O36": [9.06, 3.63, 4.31], "O37": [9.48, 1.37, 5.72], "O38": [9.7, -0.19, 11.23], "O39": [3.92, 1.31, 7.78], "O40": [8.08, 3.59, 1.12], "O41": [8.03, 8.69, 9.21], "O42": [1.45, 1.08, 0.92], "O43": [2.27, 7.43, 3.95], "O44": [7.36, 2.96, 9.67], "O45": [1.53, 10.26, 3.21], "O46": [9.19, 9.48, 3.32], "O47": [4.82, 6.32, 5.17], "O48": [4.97, 6.29, 7.97], "O49": [2.33, 6.69, 6.5], "O50": [10.19, 6.74, 4.07], "O51": [10.32, 6.41, 6.93], "O52": [7.57, 6.5, 10.36], "O53": [10.01, 2.49, 10.49], "O54": [8.98, 1.26, 2.2], "O55": [6.88, 1.05, 4.25], "O56": [2.14, 6.92, 0.93], "O57": [3.67, 1.61, 2.14], "O58": [4.33, 9.41, 2.17], "O59": [0.57, 2.4, 3.29], "O60": [5.45, 3.69, 7.64], "O61": [4.99, 5.65, 10.79], "O62": [4.11, 0.42, 10.58], "O63": [3.42, 3.53, 4.47], "Sc64": [9.56, 3.13, 2.46], "Sc65": [4.39, 2.8, 6.05], "Sc66": [9.19, 6.71, 8.6], "Sc67": [9.34, 5.32, 5.41], "Sc68": [2.61, 10.26, 1.5], "Sc69": [2.02, 2.23, 7.72], "Sc70": [4.03, 4.77, 8.87], "Sc71": [5.4, 2.01, 3.08], "Sc72": [3.97, 7.75, 6.91], "Sc73": [6.36, 5.16, 6.64], "Sc74": [5.76, 1.93, 8.77], "Sc75": [3.26, 2.12, 0.15], "Sc76": [9.01, 8.55, 0.05], "Sc77": [5.55, 10.08, 0.5], "Sc78": [1.72, 7.7, 9.99], "Sc79": [8.94, 5.42, 0.62], "Sc80": [-0.39, 10.89, 6.84], "Sc81": [1.17, 5.24, 7.44], "Sc82": [2.37, 3.09, 2.8], "Sc83": [7.77, 2.39, 5.55], "Sc84": [7.61, 10.4, 8.22], "Sc85": [6.18, 7.11, 0.94], "Sc86": [0.82, 4.22, 10.56], "Sc87": [7.37, 8.13, 5.98], "Sc88": [0.87, 7.71, 5.48], "Sc89": [8.61, 7.55, 3.05], "Sc90": [3.53, 5.56, 1.33], "Sc91": [5.51, 10.53, 5.68], "Sc92": [6.29, 7.58, 8.94], "Sc93": [2.85, 10.33, 9.07], "Sc94": [9.14, 3.12, 8.57], "Sc95": [0.04, 0.42, 2.34], "Sc96": [6.23, 3.95, 0.29], "Sc97": [0.89, 6.57, 2.48], "Sc98": [4.29, 8.16, 3.73], "Sc99": [7.44, 10.43, 3.02], "Sc100": [6.1, 5.31, 3.58], "Sc101": [2.54, -0.04, 4.89], "Sc102": [2.83, 5.45, 4.86], "Sc103": [0.22, 2.91, 5.29], "Sc104": [8.21, 1.5, 0.21], "Sc105": [0.36, 1.0, 10.06], "O106": [2.85, 8.41, 2.12]}}, "gap_in_hse06_ev": 5.66, "gap_in_r2scan_ev": 4.41, "levels": [{"charges": "+1/0", "above_valence_edge_in_hse06_ev": 1.24, "below_conduction_edge_in_hse06_ev": 4.43, "above_valence_edge_in_r2scan_ev": 0.41}, {"charges": "0/−1", "above_valence_edge_in_hse06_ev": 2.4, "below_conduction_edge_in_hse06_ev": 3.26, "above_valence_edge_in_r2scan_ev": 1.47}, {"charges": "−1/−2", "above_valence_edge_in_hse06_ev": 1.64, "below_conduction_edge_in_hse06_ev": 4.02, "above_valence_edge_in_r2scan_ev": 0.95}, {"charges": "0/−2", "above_valence_edge_in_hse06_ev": 2.02, "below_conduction_edge_in_hse06_ev": 3.64, "above_valence_edge_in_r2scan_ev": 1.21}], "vertical_levels": [{"from_charge": "+1", "to_charge": "0", "above_valence_edge_in_hse06_ev": 3.11, "below_conduction_edge_in_hse06_ev": 2.55}, {"from_charge": "−1", "to_charge": "−2", "above_valence_edge_in_hse06_ev": 3.89, "below_conduction_edge_in_hse06_ev": 1.77}, {"from_charge": "−2", "to_charge": "−1", "above_valence_edge_in_hse06_ev": 0.33, "below_conduction_edge_in_hse06_ev": 5.34}], "u_by_charge_in_hse06_ev": {"0": 1.17, "−1": -0.76}, "states_in_hse06": [{"charge": "+1", "unpaired_electrons": 1, "carriers": "on or beside the defect", "lowest_of_the_charges_tried_at_fermi_levels": "below 1.24 eV", "formation_energy_in_hse06_ev": -0.76, "formation_energy_in_r2scan_ev": -0.13, "correction_included_in_hse06_ev": 0.16, "bonds_of_the_added_O": "O at 1.30, Sc at 2.19, Sc at 2.33 Å", "O_atoms_that_moved_over_1.2_angstrom_and_may_have_moved_the_defect": 1, "new_bonds_between_anions": ["O32–O106 at 1.30 Å"], "atoms_with_most_spin": [{"atom": "O106", "spin": 0.48}, {"atom": "O32", "spin": 0.48, "from_the_added_atom_angstrom": 1.3, "bonds": "O at 1.30, Sc at 2.19, Sc at 2.20 Å"}], "other_minima": [{"uncorrected_energy_over_this_in_hse06_ev": 0.08, "unpaired_electrons": 1}], "unpaired_electrons_tried_in_either_method": [1, 3], "starts": {"HSE06": 2, "r²SCAN": 25}, "largest_force_ev_per_angstrom": 0.029, "relaxed_positions_of_atoms_that_moved_over_0.15_angstrom": {"O10": [10.53, 7.82, 9.71], "O20": [2.06, 5.51, 9.17], "O30": [1.38, 0.34, 8.49], "O32": [1.93, 9.01, 11.34], "O42": [1.45, 0.86, 0.84], "O45": [1.54, 10.6, 3.46], "O56": [1.94, 6.37, 0.63], "O62": [3.93, 0.24, 10.58], "Sc68": [2.68, 10.41, 1.85], "Sc78": [1.72, 7.45, 9.8], "Sc86": [0.87, 4.37, 10.64], "Sc93": [2.99, 10.4, 8.88], "Sc101": [2.58, 0.01, 5.11], "Sc105": [0.26, 1.11, 10.05], "O106": [1.34, 8.71, 1.55]}}, {"charge": "0", "unpaired_electrons": 0, "carriers": "on or beside the defect", "lowest_of_the_charges_tried_at_fermi_levels": "above 1.24 eV and below 2.02 eV", "formation_energy_in_hse06_ev": 0.47, "formation_energy_in_r2scan_ev": 0.28, "bonds_of_the_added_O": "O at 1.44, Sc at 2.10, Sc at 2.18, Sc at 2.44 Å", "O_atoms_that_moved_over_1.2_angstrom_and_may_have_moved_the_defect": 1, "new_bonds_between_anions": ["O45–O106 at 1.44 Å"], "other_minima": [{"uncorrected_energy_over_this_in_hse06_ev": 0.09, "unpaired_electrons": 0}], "unpaired_electrons_tried_in_either_method": [0, 2], "starts": {"HSE06": 4, "r²SCAN": 28}, "largest_force_ev_per_angstrom": 0.02, "relaxed_positions_of_atoms_that_moved_over_0.15_angstrom": {"O32": [1.72, 9.59, 10.51], "Sc68": [2.54, 10.12, 1.35], "Sc97": [0.94, 6.8, 2.48], "O106": [0.94, 9.24, 2.4]}}, {"charge": "−1", "unpaired_electrons": 1, "carriers": "on or beside the defect", "formation_energy_in_hse06_ev": 2.88, "formation_energy_in_r2scan_ev": 1.75, "correction_included_in_hse06_ev": 0.02, "bonds_of_the_added_O": "Sc at 2.08, Sc at 2.18, Sc at 2.20 Å", "O_atoms_that_moved_over_1.2_angstrom_and_may_have_moved_the_defect": 1, "atoms_with_most_spin": [{"atom": "O106", "spin": 0.72}, {"atom": "O45", "spin": 0.26, "from_the_added_atom_angstrom": 2.1, "bonds": "Sc at 1.92, Sc at 2.08, Sc at 2.12 Å"}], "other_minima": [{"uncorrected_energy_over_this_in_hse06_ev": 0.07, "unpaired_electrons": 1}], "unpaired_electrons_tried_in_either_method": [1], "starts": {"HSE06": 2, "r²SCAN": 27}, "largest_force_ev_per_angstrom": 0.033, "relaxed_positions_of_atoms_that_moved_over_0.15_angstrom": {"O32": [1.75, 9.59, 10.51], "O45": [1.64, 10.53, 3.35], "Sc68": [2.47, 10.1, 1.45], "Sc95": [0.05, 0.23, 2.34], "Sc97": [0.92, 6.85, 2.42], "Sc101": [2.59, 0.02, 5.03], "O106": [0.8, 9.03, 2.07]}}, {"charge": "−2", "unpaired_electrons": 0, "lowest_of_the_charges_tried_at_fermi_levels": "above 2.02 eV", "formation_energy_in_hse06_ev": 4.52, "formation_energy_in_r2scan_ev": 2.7, "correction_included_in_hse06_ev": 0.16, "bonds_of_the_added_O": "Sc at 2.05, Sc at 2.07, Sc at 2.15, Sc at 2.19 Å", "O_atoms_that_moved_over_1.2_angstrom_and_may_have_moved_the_defect": 1, "other_minima": [{"uncorrected_energy_over_this_in_hse06_ev": 0.12, "unpaired_electrons": 0}], "unpaired_electrons_tried_in_either_method": [0], "starts": {"HSE06": 2, "r²SCAN": 14}, "largest_force_ev_per_angstrom": 0.03, "relaxed_positions_of_atoms_that_moved_over_0.15_angstrom": {"O10": [10.81, 7.43, 9.46], "O12": [9.61, 7.05, 1.23], "O17": [3.22, 8.54, 8.47], "O19": [6.32, 9.13, 4.52], "O23": [7.0, 8.75, 1.82], "O27": [2.18, 5.25, 2.92], "O32": [1.59, 9.5, 10.45], "O41": [8.22, 8.42, 9.33], "O45": [1.66, 10.68, 3.37], "O46": [9.09, 9.44, 3.46], "O52": [7.24, 6.04, 10.35], "O57": [3.72, 1.78, 2.16], "O58": [4.17, 9.39, 2.17], "O61": [4.77, 5.59, 10.75], "O62": [3.99, 0.28, 10.62], "O63": [3.46, 3.69, 4.44], "Sc68": [2.36, 10.02, 1.49], "Sc76": [10.24, 8.56, 0.04], "Sc78": [2.05, 7.55, 9.81], "Sc79": [8.86, 5.3, 0.54], "Sc84": [7.69, 10.21, 8.43], "Sc95": [0.06, 0.18, 2.39], "Sc97": [0.9, 6.89, 2.36], "Sc101": [2.6, 0.06, 5.02], "O106": [0.62, 8.99, 1.84]}}]}